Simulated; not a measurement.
{"formula": "Zr2Sb", "space_group": "I4/mmm", "property": "surface energy and work function", "of": {"face": "(0 0 1)", "termination": "Zr, with Sb at 0.61 Å beneath it as cut"}, "method": {"name": "r²SCAN on a slab", "program": "dft", "known_error": "In our r²SCAN tests, work functions were 0.2 eV too low on average and up to 0.7 (37 faces of 16 crystals), and five elements' mean surface energies within 21% of measurement; compounds' are untested."}, "notes": ["The surface stress is rough: in our test on one face of a metal, it went from 0.8 to 1.9 N/m with the mesh and the thickness.", "The cut breaks 23.4 Zr–Zr (3.74 Å) and 11.7 Zr–Sb (2.94 Å) bonds per nm², for the two new faces together.", "The slab is bare and stoichiometric. A learned potential (PET-OMat) chose its cut and starting positions, from which r²SCAN relaxed it. A reconstruction may have been missed, and no other thickness was tried.", "The values leave out spin–orbit coupling."], "values": {"surface_energy_J_per_m2": 1.28, "work_function_eV": 3.26, "tensile_surface_stress_averaged_over_directions_N_per_m": -2.4, "outer_atoms_move_out_from_slab_middle_A": {"Zr": -0.4}}, "structure": {"cell": {"a": 4.134, "c": 15.928}, "sites": [["Zr", "4c", 0, 0.5, 0], ["Zr", "4e", 0, 0, 0.1769], ["Sb", "4e", 0, 0, 0.3614]], "relaxed_in": "r²SCAN", "starting_structure": "a calculated one from the Materials Project", "slab": {"atoms": 12, "thickness_A": 15.9, "surface_cell": {"a": 4.13, "b": 4.13, "gamma": 90.0}}}, "ground_state": {"method": "r²SCAN", "program": "dft", "energy_above_hull_meV_per_atom": 0, "magnetic_order": "none"}, "run_times": {"this_property": ["The learned potential PET-OMat, first guess at the structure, which DFT may not use (6 atoms): 7 s on 4 vCPUs (Intel Xeon).", "The learned potential PET-OMat, screening and relaxations of candidate slabs, 3 runs (at most 112 atoms): from 39 s (1 face) to 2.9 min (12 faces) on 16 vCPUs (AMD EPYC), summing to 4.3 min.", "r²SCAN relaxation in a fixed cell, 5 runs (cell with vacuum): from 13 s (12 atoms, 81 k-points, 4 steps) to 4.5 min (60 atoms, 21 k-points, 6 steps) on 16 vCPUs (AMD EPYC), summing to 8.6 min.", "r²SCAN single point, 4 runs: from 28 s (12 atoms, 196 k-points, cell with vacuum) to 84 s (6 atoms, 1,666 k-points) on 4 vCPUs (AMD EPYC), summing to 3.8 min.", "r²SCAN single point, 6 runs: from 27 s (12 atoms, 952 k-points) to 2.1 min (48 atoms, 56 k-points, cell with vacuum) on 16 vCPUs (AMD EPYC), summing to 8.2 min.", "Together these used 5.9 vCPU-hours.", "These runs were for 5 cuts of its faces together."]}}